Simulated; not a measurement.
{"material": "amorphous In₈₂Ga₉Si₉ oxide", "family": "amorphous oxide semiconductors", "design": {"base": "In", "second": "Si", "second_percent": 9, "third": "Ga", "third_percent": 9, "fourth": null, "fourth_percent": 0}, "nominal_atomic_percent": {"Ga": 3.54, "In": 32.22, "O": 60.71, "Si": 3.54}, "method": "One cell of this glass, which learned potentials quenched from the melt and DFT then relaxed. One cell's values scatter about the glass's. Springs kept the hot anions from pairing. So fast a quench leaves more disorder than a real glass has, and the composition may really crystallise or unmix. VASP then calculated the cells in r²SCAN+rVV10 at one k-point, without spin. A cell counts as relaxed if no force is over 0.15 eV/Å. A learned potential proposes how the ions follow a strain or a field, and directions in which it slides are pinned. That can leave one cell's modulus a fifth too high. The moduli are Voigt's averages, an upper bound. Neighbours are counted within 1.32 times the cation's usual distance to its three nearest anions, and their means are over the cations. The mean bond length averages each kind of bond's median. The formation energy is from the elements' crystals and molecules, whose runs had their own cutoff and k-meshes, with no correction. The electrons' responses are plain r²SCAN's. The spectrum is of independent electrons on a finer mesh, with the empty bands raised by HSE06's shift. Tauc's line is fitted where α is 30,000 to 200,000 per cm, and no gap is given where it ends well below the cells' lowest transitions. The index is at 633 nm, from ε∞ in a finite field, with that spectrum's dispersion.", "check_against_measurements": {"summary": "Against measurements on dense films and bulk glasses of oxides and oxynitrides, this method's mean error, and its root-mean-square error in a change, were: density 1% low and 5% (45 cases); Young's modulus 18% low and 21% (29 cases); index 1% high and 3% (34 cases); dielectric constant κ 3% low and 37% (76 cases); Tauc gap 13% low and 23% (31 cases, and 1 with no value). Over amorphous materials of all sorts, they were 1% high and 2% for 50 bond lengths, and 1% high and 13% for 53 coordination numbers. No formation energy or thermal conductivity was compared.", "properties": {"density": {"bar": "met", "least_change_taken_as_resolved": "12%"}, "Young's modulus": {"bar": "missed, with an error in a change of 21% (23% among films), against a bar of 11% and 64% for predicting no change", "least_change_taken_as_resolved": "26%"}, "refractive index": {"bar": "missed, with an error in a change of 4.1% among films, against a bar of 3.5% and 19% for predicting no change", "least_change_taken_as_resolved": "7%"}, "dielectric constant κ": {"bar": "missed, with an error in a change of 37% (45% among films), against a bar of 15% and 90% for predicting no change", "least_change_taken_as_resolved": "57%"}, "mean bond length": {"bar": "missed, with an error in a change of 2.7% among films, against a bar of 2% and 22% for predicting no change", "least_change_taken_as_resolved": "4%"}, "mean coordination number": {"bar": "missed, with an error in a change of 13% (15% among films), against a bar of 10% and 69% for predicting no change", "least_change_taken_as_resolved": "17%"}}}, "atoms_in_the_cell": {"Ga": 3, "In": 33, "O": 62, "Si": 4}, "density_g_per_cm3": 6.453, "youngs_modulus_gpa": 123.266, "mean_coordination": 5.5, "mean_bond_length_angstrom": 2.113, "formation_energy_ev_per_atom": -1.949, "bulk_modulus_gpa": 117.043, "shear_modulus_gpa": 46.534, "failures": [], "structure_from_the_learned_potential": {"cubic_cell_side_angstrom": 10.982, "positions_angstrom": {"Ga": [[9.009, 2.146, 5.582], [6.046, 6.163, 1.949], [7.796, 1.705, 8.418]], "In": [[0.866, 0.58, 6.033], [5.417, 3.944, 8.296], [0.174, 6.883, 9.366], [4.558, 7.395, 4.871], [4.658, 1.108, 7.279], [7.279, 7.28, 7.247], [10.714, 8.817, 6.683], [10.976, 5.936, 6.34], [0.894, 2.365, 3.078], [0.179, 4.606, 0.607], [1.934, 10.768, 1.5], [1.551, 5.537, 3.523], [4.044, 0.169, 4.237], [2.042, 1.419, 9.349], [2.64, 3.158, 6.264], [7.843, 7.592, 4.335], [6.969, 1.482, 3.249], [3.148, 5.94, 7.211], [9.102, 7.466, 1.382], [4.291, 10.337, 10.462], [6.043, 4.247, 4.904], [3.027, 8.911, 7.838], [2.705, 7.694, 0.71], [5.521, 6.978, 10.005], [9.314, 1.678, 0.743], [8.329, 4.969, 9.774], [5.875, 9.27, 1.843], [7.798, 9.915, 9.847], [3.139, 4.592, 10.801], [9.293, 4.638, 3.268], [10.895, 3.431, 8.473], [10.013, 10.492, 3.377], [3.878, 3.231, 2.708]], "O": [[8.564, 0.565, 2.381], [10.815, 4.851, 4.653], [6.829, 7.64, 0.828], [4.521, 4.332, 6.386], [6.752, 5.035, 0.432], [8.444, 0.923, 9.949], [9.166, 2.513, 7.39], [1.095, 9.841, 3.311], [9.271, 7.267, 6.307], [4.702, 3.29, 0.65], [2.267, 3.543, 4.22], [10.454, 8.844, 8.905], [5.197, 4.932, 3.108], [3.718, 9.444, 1.4], [0.131, 0.799, 1.83], [4.447, 7.634, 6.992], [6.874, 8.284, 8.987], [2.934, 6.151, 5.066], [6.387, 2.329, 7.327], [10.17, 10.395, 5.5], [5.251, 2.361, 4.108], [6.817, 5.631, 8.531], [9.692, 3.472, 10.33], [1.561, 6.149, 10.741], [3.216, 9.114, 4.577], [1.471, 4.611, 7.161], [7.336, 9.011, 5.841], [7.232, 2.627, 1.43], [4.119, 5.426, 9.108], [9.591, 6.354, 10.697], [3.781, 8.323, 9.797], [10.674, 1.861, 4.765], [1.423, 9.933, 7.123], [6.573, 6.287, 5.508], [5.825, 7.724, 3.287], [5.441, 10.73, 5.976], [2.134, 4.236, 1.762], [0.228, 0.311, 9.923], [2.132, 7.444, 2.769], [7.482, 10.868, 7.742], [10.234, 3.254, 2.024], [3.66, 10.804, 8.54], [2.996, 0.854, 0.063], [1.424, 3.435, 10.103], [6.21, 10.414, 0.104], [1.42, 7.243, 7.7], [10.669, 5.974, 2.17], [6.724, 3.104, 9.813], [3.649, 2.624, 8.298], [0.739, 7.798, 5.0], [8.023, 3.357, 4.495], [2.802, 1.258, 2.856], [9.462, 9.461, 0.163], [7.801, 0.724, 5.23], [4.381, 6.331, 0.762], [2.986, 1.114, 5.797], [1.109, 9.107, 0.125], [8.999, 8.684, 3.046], [5.749, 10.774, 3.179], [10.067, 5.368, 8.252], [1.068, 1.97, 7.556], [7.903, 6.082, 2.796]], "Si": [[1.782, 8.516, 3.975], [6.315, 3.443, 0.398], [7.064, 10.574, 6.175], [10.842, 9.769, 10.254]]}}, "structure_relaxed_by_dft": {"cubic_cell_side_angstrom": 10.95, "positions_angstrom": {"Ga": [[8.994, 2.134, 5.564], [6.033, 6.148, 1.949], [7.758, 1.724, 8.394]], "In": [[0.882, 0.558, 6.0], [5.381, 3.943, 8.268], [0.17, 6.886, 9.351], [4.556, 7.318, 4.836], [4.662, 1.117, 7.232], [7.216, 7.252, 7.221], [10.687, 8.779, 6.683], [10.912, 5.899, 6.326], [0.902, 2.372, 3.045], [0.165, 4.602, 0.601], [1.945, 10.739, 1.502], [1.512, 5.535, 3.518], [4.026, 0.145, 4.213], [2.044, 1.411, 9.306], [2.614, 3.149, 6.245], [7.859, 7.549, 4.337], [6.955, 1.498, 3.238], [3.112, 5.932, 7.2], [9.071, 7.462, 1.379], [4.296, 10.306, 10.427], [6.029, 4.205, 4.929], [3.065, 8.898, 7.785], [2.713, 7.672, 0.709], [5.506, 6.954, 9.977], [9.32, 1.643, 0.724], [8.313, 4.964, 9.733], [5.901, 9.258, 1.84], [7.788, 9.884, 9.804], [3.121, 4.569, 10.774], [9.251, 4.607, 3.249], [10.862, 3.42, 8.451], [9.981, 10.484, 3.39], [3.873, 3.233, 2.724]], "O": [[8.536, 0.556, 2.364], [10.754, 4.788, 4.657], [6.827, 7.627, 0.813], [4.477, 4.341, 6.369], [6.732, 5.021, 0.404], [8.427, 0.919, 9.911], [9.143, 2.527, 7.37], [1.107, 9.837, 3.333], [9.222, 7.234, 6.28], [4.686, 3.285, 0.658], [2.256, 3.547, 4.213], [10.375, 8.838, 8.884], [5.18, 4.93, 3.132], [3.725, 9.417, 1.405], [0.14, 0.793, 1.814], [4.471, 7.591, 6.967], [6.86, 8.255, 8.961], [2.886, 6.15, 5.064], [6.377, 2.372, 7.247], [10.131, 10.357, 5.511], [5.232, 2.353, 4.13], [6.782, 5.605, 8.508], [9.655, 3.457, 10.293], [1.557, 6.137, 10.712], [3.214, 9.068, 4.603], [1.443, 4.594, 7.161], [7.307, 8.97, 5.823], [7.221, 2.635, 1.431], [4.09, 5.418, 9.087], [9.572, 6.332, 10.686], [3.778, 8.296, 9.758], [10.643, 1.819, 4.718], [1.43, 9.904, 7.131], [6.563, 6.236, 5.488], [5.826, 7.709, 3.278], [5.416, 10.686, 5.935], [2.113, 4.209, 1.759], [0.22, 0.337, 9.911], [2.134, 7.432, 2.762], [7.421, 10.851, 7.719], [10.196, 3.238, 2.005], [3.694, 10.775, 8.498], [2.99, 0.84, 0.049], [1.415, 3.416, 10.07], [6.212, 10.401, 0.096], [1.391, 7.235, 7.672], [10.651, 5.96, 2.19], [6.69, 3.063, 9.765], [3.642, 2.613, 8.278], [0.707, 7.769, 4.975], [7.994, 3.334, 4.472], [2.811, 1.265, 2.84], [9.437, 9.446, 0.19], [7.788, 0.707, 5.202], [4.375, 6.307, 0.774], [2.977, 1.104, 5.769], [1.11, 9.074, 0.106], [8.983, 8.667, 3.044], [5.728, 10.773, 3.143], [10.011, 5.362, 8.242], [1.054, 1.954, 7.521], [7.883, 6.06, 2.774]], "Si": [[1.78, 8.49, 3.979], [6.297, 3.424, 0.385], [7.037, 10.534, 6.146], [10.803, 9.757, 10.232]]}}, "run_times": ["melt and quench on the learned potential PET-MAD-S 1.6 (with VASP's single points, to correct its pressure), 6 runs (97 to 102 atoms): 3,500 to 5,433 s each on 16 vCPUs (AMD EPYC, Intel Xeon).", "r²SCAN+rVV10 relaxation in VASP, 6 runs (97 to 102 atoms): 1,016 to 11,184 s each on 16 vCPUs (AMD EPYC, Intel Xeon).", "r²SCAN response to a field in VASP, 4 runs (97 to 102 atoms): 1,651 to 3,754 s each on 16 vCPUs (AMD EPYC, Intel Xeon).", "r²SCAN+rVV10 force constants in VASP, 4 runs (97 to 102 atoms): 1,760 to 2,006 s each on 16 vCPUs (AMD EPYC).", "r²SCAN+rVV10 elastic constants in VASP, 6 runs (97 to 102 atoms): 2,668 to 4,517 s each on 16 vCPUs (AMD EPYC).", "HSE06 levels in VASP, 4 runs (97 to 102 atoms): 282 to 579 s each on 16 vCPUs (AMD EPYC).", "r²SCAN optical spectrum in VASP, 4 runs (97 to 102 atoms): 1,111 to 2,570 s each on 16 vCPUs (AMD EPYC, Intel Xeon).", "r²SCAN response to a field in VASP (again, by damped steps, as the Born charges had missed their sum rule) (99 atoms): 5,828 s on 16 vCPUs (AMD EPYC)."]}